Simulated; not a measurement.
{"formula": "Rb7K5O6", "space_group": "Amm2", "property": "electric field gradients and quadrupole couplings", "method": {"name": "r²SCAN+rVV10", "program": "dft", "known_error": "In our tests on 74 crystals, 83 quadrupole couplings of various elements lay typically 10% from the measured ones, and within 25% four times in five, though small ones can be far off."}, "notes": ["The gradients are for atoms at rest. Vzz is the tensor's principal value of largest size. A coupling is the size of eQVzz/h, for the isotope's tabulated quadrupole moment Q (Stone, IAEA, INDC(NDS)-0833, 2021). A site's number counts its element's sites in the structure's order."], "caution": "The crystal's structure or ground state is in some doubt; see the notes after the results.", "values": {"sites": {"Rb1": {"Vzz_1e21_V_per_m2": 15.8, "asymmetry": 0.68, "isotope": "87Rb", "quadrupole_coupling_size_MHz": 50.9, "highest_NQR_line_MHz": 27.4}, "Rb2": {"Vzz_1e21_V_per_m2": 11.8, "asymmetry": 0.47, "isotope": "87Rb", "quadrupole_coupling_size_MHz": 38.1, "highest_NQR_line_MHz": 19.8}, "Rb3": {"Vzz_1e21_V_per_m2": 12.4, "asymmetry": 0.47, "isotope": "87Rb", "quadrupole_coupling_size_MHz": 39.9, "highest_NQR_line_MHz": 20.7}, "K1": {"Vzz_1e21_V_per_m2": 7.59, "asymmetry": 0.05, "Vzz_axis": "along b", "isotope": "39K", "quadrupole_coupling_size_MHz": 11.1, "highest_NQR_line_MHz": 5.53}, "K2": {"Vzz_1e21_V_per_m2": 7.28, "asymmetry": 0.37, "Vzz_axis": "along b", "isotope": "39K", "quadrupole_coupling_size_MHz": 10.6, "highest_NQR_line_MHz": 5.42}, "K3": {"Vzz_1e21_V_per_m2": 7.35, "asymmetry": 0.33, "Vzz_axis": "along b", "isotope": "39K", "quadrupole_coupling_size_MHz": 10.7, "highest_NQR_line_MHz": 5.46}, "O1": {"Vzz_1e21_V_per_m2": 3.01, "asymmetry": 0.07, "isotope": "17O", "quadrupole_coupling_size_MHz": 1.86, "highest_NQR_line_MHz": 0.558}, "O2": {"Vzz_1e21_V_per_m2": -2.44, "asymmetry": 0.49, "isotope": "17O", "quadrupole_coupling_size_MHz": 1.51, "highest_NQR_line_MHz": 0.435}, "O3": {"Vzz_1e21_V_per_m2": -2.6, "asymmetry": 0.57, "isotope": "17O", "quadrupole_coupling_size_MHz": 1.61, "highest_NQR_line_MHz": 0.457}, "O4": {"Vzz_1e21_V_per_m2": -2.97, "asymmetry": 0.5, "isotope": "17O", "quadrupole_coupling_size_MHz": 1.84, "highest_NQR_line_MHz": 0.528}}}, "structure": {"cell": {"a": 12.938, "b": 8.853, "c": 8.369}, "sites": [["Rb", "2a", 0, 0, 0], ["Rb", "4e", 0.5, 0.1905, 0.2594], ["Rb", "8f", 0.1693, 0.1903, 0.3606], ["K", "2a", 0, 0, 0.6246], ["K", "4c", 0.344, 0, 0.6245], ["K", "4c", 0.3271, 0, 0.9999], ["O", "2a", 0, 0, 0.3155], ["O", "2b", 0.5, 0, 0.842], ["O", "4c", 0.1724, 0, 0.7851], ["O", "4c", 0.3346, 0, 0.3126]], "relaxed_in": "r²SCAN+rVV10", "starting_structure": "a calculated one from the Alexandria database"}, "ground_state": {"method": "r²SCAN+rVV10", "program": "dft", "energy_above_hull_meV_per_atom": 87, "magnetic_order": "none"}, "notes_on_the_results": {"notes": ["The remaining notes are on the crystal's structure and ground state.", "At its size, the gap in r²SCAN+rVV10 is typically 20 to 40% too narrow, by our tests, and can be under half the real one."]}, "run_times": {"this_property": ["r²SCAN+rVV10 single point with electric field gradients (18 atoms, 72 k-points): 19 s on 16 vCPUs (Intel Xeon)."]}}